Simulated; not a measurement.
{"formula": "CsIO3", "space_group": "R3m", "property": "surface energy and band edges", "of": {"face": "(1 0 -1 1)", "terminations": ["Cs, with O at 0.46 Å beneath it as cut", "2 O, with I at 0.17 Å beneath it as cut"]}, "method": {"name": "r²SCAN on a slab", "program": "dft"}, "notes": ["The cut breaks 18.2 Cs–O (3.23 to 3.35 Å) bonds per nm², for the two new faces together.", "The slab's two sides differ, so its energy and stress are their means, and any pair of numbers is in the order of the terminations.", "The slab is bare and stoichiometric. A learned potential (PET-OMat) chose its cut.", "The values leave out spin–orbit coupling.", "The remaining notes are on the crystal's structure and ground state.", "The gap in r²SCAN is typically 20 to 30% too narrow, by our tests.", "With spin–orbit coupling a gap in r²SCAN is usually too narrow, so it needn't be nearer the real one than the gap without."], "caution": "Some of these results are doubtful; see the notes after them.", "structure": {"cell": {"a": 6.632, "c": 8.122}, "sites": [["Cs", "3a", 0, 0, 0], ["I", "3a", 0, 0, 0.4823], ["O", "9b", 0.1399, 0.8601, 0.3787]], "relaxed_in": "r²SCAN", "starting_structure": "a calculated one from the Open Quantum Materials Database", "slab": {"atoms": 25, "thickness_A": 23.4, "surface_cell": {"a": 4.69, "b": 4.69, "gamma": 90.0}}}, "values": {"mean_surface_energy_J_per_m2": null, "ionisation_energy_eV": null, "electron_affinity_eV": null}, "ground_state": {"method": "r²SCAN", "program": "dft", "energy_above_hull_meV_per_atom": 0, "magnetic_order": "none"}, "notes_on_the_results": {"notes": ["Those differ slightly, which adds to the error of any difference between the runs, and can by itself fail a check.", "As cut, the slab has an electric field inside, from a polar cut or from charge that passes between its sides, and it wasn't relaxed. Another termination of this face needn't have one. Such a field tilts a slab's levels, and makes its energy depend on its thickness. So its figures are unreliable, and none is given as a value."], "on_the_method": {"known_error": "None applies, since it gives no value."}}, "run_times": {"this_property": ["The learned potential PET-OMat, first guess at the structure, which DFT may not use (5 atoms): 8 s on 4 vCPUs (AMD EPYC).", "The learned potential PET-OMat, screening and relaxations of candidate slabs, 5 runs (at most 128 atoms): from 44 s (1 face) to 6.6 min (12 faces) on 16 vCPUs (AMD EPYC), summing to 11 min.", "r²SCAN relaxation in a fixed cell, 2 runs (12 k-points, cell with vacuum, 5 steps): 29 s (25 atoms) and 33 s (35 atoms) on 16 vCPUs (Intel Xeon).", "r²SCAN single point, 13 runs: from 20 s (25 atoms, 20 k-points, cell with vacuum) to 7.7 min (80 atoms, 45 k-points, cell with vacuum) on 16 vCPUs (Intel Xeon), summing to 24 min.", "r²SCAN single point, 11 runs: from 10 s (5 atoms, 144 k-points) to 3.0 min (5 atoms, 1,944 k-points) on 4 vCPUs (Intel Xeon), summing to 9.3 min.", "r²SCAN single point with band energies (35 atoms, 20 k-points, bands at 29 k-points, cell with vacuum): 73 s on 16 vCPUs (Intel Xeon).", "r²SCAN single point with band energies, 2 runs (5 atoms, bands at 1 k-point): 6 s (54 k-points) and 8 s (80 k-points) on 4 vCPUs (Intel Xeon).", "HSE06 single point, 2 runs: 6 s (5 atoms, 54 k-points) and 26 s (25 atoms, 6 k-points, cell with vacuum) on 16 vCPUs (Intel Xeon).", "r²SCAN single point, 2 runs (25 atoms, cell with vacuum): 48 s (25 k-points) and 1.8 min (144 k-points) on 16 vCPUs (Intel Xeon).", "Together these used 12 vCPU-hours.", "These runs were for 7 cuts of its faces together."]}}